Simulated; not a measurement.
{"formula": "CuInSiS4", "space_group": "I-4", "property": "point defect", "of": {"defect": "Cu on In's site"}, "method": {"name": "r²SCAN supercell at one k-point, searched from several starting structures in PBEsol, corrected for its size, and set against HSE06's band edges", "program": "VASP 6.6.1, with our DFT code for the band edges and the permittivity, and pydefect 0.10.1 for the correction"}, "notes": ["Charges from +2 to −4 were calculated, in a supercell of 56 atoms whose images lie 11.2 Å apart. There, at one mean-value k-point, away from Γ, VASP relaxed 24 defect structures with PBEsol, and then, with r²SCAN, the best at each charge that the defect held. A relaxation stops, often at its first step in the second functional, once it is predicted to gain under 4 meV more in the first or 8 meV in the second, and that gain is counted. One that runs out of steps may have up to 50 meV left. The size correction (after Kumagai and Oba) uses a static permittivity of 8.7 to 9.6 by axis.", "Where Cu has a partly filled d or f shell, its levels are less sure, since r²SCAN misplaces such a shell.", "Each charge's spin was chosen at a k-point that splits degenerate levels, and in PBEsol unless another came close there, so a higher one may be the true one. Only the nearest neighbours are listed, so longer bonds may be left out. HSE06 often makes so wide a gap too narrow, by a few tenths of an eV or, in the widest, by over 2 eV, so levels may lie further from one edge or both than is given, and one just inside the true gap may be missed. The edges' error also passes into the formation energies of charged states, and of those with a shallow or localised carrier.", "The remaining notes are on the crystal's structure and ground state.", "r²SCAN puts Cu's and Ag's filled d levels too high, so such a compound's gap is typically 0.6 to 1.1 eV too narrow, and can close."], "caution": "Some of these results are doubtful; see the notes after them.", "values": {"host_band_gap_eV": 2.72, "stable_charges": null, "transition_levels": [{"charges": "0/-1", "above_valence_band_eV": null, "below_conduction_band_eV": null}, {"charges": "-1/-2", "above_valence_band_eV": null, "below_conduction_band_eV": null}], "formation_energy_with_fermi_level_at_valence_band_top_eV": {"0": null, "-1": null, "-2": 3.63}, "formation_energy_with_fermi_level_in_mid_gap_eV": null, "growth_for_these_energies": {"favours_the_defect": "most", "chemical_potentials_from_elements_at_0_K_eV": {"Cu": -0.67, "In": -1.94}, "in_equilibrium_with": ["elemental S", "solid SiS₂ from the Materials Project", "solid Cu₃SiS₄ from Alexandria"]}, "opposite_growth": {"chemical_potentials_from_elements_at_0_K_eV": {"Cu": -0.09, "In": -0.29}, "in_equilibrium_with": ["solid SiS₂ from the Materials Project", "solid InS from the Materials Project"], "adds_to_formation_energy_eV": 1.07}, "unpaired_electrons": {"0": 2, "-1": 1, "-2": 0}}, "structure": {"cell": {"a": 5.597, "c": 9.74}, "sites": [["Cu", "2a", 0, 0, 0], ["In", "2b", 0, 0, 0.5], ["Si", "2c", 0, 0.5, 0.25], ["S", "8g", 0.2167, 0.2547, 0.1375]], "relaxed_in": "r²SCAN", "starting_structure": "a calculated one, made by putting other elements into a structure from the Materials Project or the Crystallography Open Database and relaxing it with the learned potential PET-OMat"}, "ground_state": {"method": "r²SCAN", "program": "our DFT code", "energy_above_hull_meV_per_atom": 0, "magnetic_order": "none"}, "notes_on_the_results": {"notes": ["Aligned by the mean electrostatic potential, HSE06's valence-band top lies 0.70 eV below r²SCAN's, and its conduction-band bottom 0.15 eV above r²SCAN's, whose gap is 1.86 eV with the supercell's settings. Unless it is said below, a deep level stays put while those edges move, so its depth changes by that edge's shift.", "It isn't clear whether one of its orbitals shifts with a band edge from r²SCAN to HSE06, which leaves its donor level (between 2.19 and 2.72 eV below the conduction-band bottom) unsettled.", "At a charge of −2, it has 4 S at 2.32 Å, where In had 4 S at 2.49 Å. At a charge of −1, with one unpaired electron and 36% of the atoms' spin on one Cu, it has 4 S at 2.30 Å, where In had 4 S at 2.49 Å. At a charge of 0, with two unpaired electrons, it has 4 S at 2.28 to 2.33 Å, where In had 4 S at 2.49 Å.", "The following capture's numbers are only for information, and aren't settled, since the energy of one of its two charges isn't. At a charge of 0 the defect can capture an electron from the conduction-band bottom, which frees 1.67 eV. The atoms then move, by 1.0 amu^½ Å in mass-weighted distance, and give 0.12 eV to phonons, so the emission peaks at 1.55 eV. Of that relaxation, 0.07 eV is the correction for the cell's size, mostly for the ions' polarisation beyond it. The motion and its forces are only those within the cell. They relax too little within the cell for the phonons' energy to be told from noise, but by a classical estimate the band is 0.18 eV wide at half its height at 300 K. As it came, that energy is 42 meV, for a Huang–Rhys factor of 2.8, which is only for information. The two states' parabolas cross 5.1 eV up, which is the classical barrier to capture without light. Any error in HSE06's gap passes into these energies. This isn't the light of a transition within Cu's own d or f shells, which wasn't calculated. With so little relaxation the barrier can't be told from noise either. In our tests in GaN, this method's emission peaks were 0.15 to 0.9 eV too low.", "This method gives each carrier all of its band edge's move from r²SCAN to HSE06, or none of it, though a carrier may really take a part. Carriers that several atoms near the defect share are given none, which may leave the calculated state too low at a charge of +2, +1, 0 and −1. Carriers in a wide orbital are given all of it, which raises the calculated state by 0.7 eV at a charge of +2 and 0.7 eV at +1, and may be too much. So the energy at a charge of +2, +1, 0 or −1 turns on that, and isn't settled. That leaves the list of stable charges and the levels (0/−1) and (−1/−2) unsettled.", "These numbers aren't settled, and are only for information. Counted from the valence-band top, the runs put the level (0/−1) at 1.05 eV and the level (−1/−2) at 1.75 eV. In mid-gap the formation energy came out at 0.52 eV.", "With the Fermi level near enough to the conduction-band bottom its energy may be below zero, and if so it would form until it had pushed the Fermi level back.", "At one or more charges, the potentials at the distant atoms, on which the correction for the supercell's size is aligned, disagree among themselves. So that correction is unusually uncertain there, and the values that it's likeliest to spoil aren't given.", "With two or more holes, this defect may have a lower structure than the search found, since the atoms around it can then bond or move in more ways than were tried. So the values that this is likeliest to change aren't given, and the others are for the structures that were found."], "on_the_method": {"known_error": "This sort of defect wasn't checked systematically, but donors' levels deeper than 0.1 eV were 0.4 eV from measured ones on average, and anion vacancies' 0.6 eV; formation energies were 0.5 eV off for Schottky and Frenkel pairs, nearly all in halides, and a like calculation of neutral oxygen vacancies was 0.8 eV off."}}, "run_times": {"this_property": ["Our DFT code, r²SCAN single point (7 atoms, 4×4×4 k-mesh): 5 s on 4 vCPUs (Intel Xeon 6975P-C).", "Our DFT code, HSE06 single point with band energies (7 atoms, 4×4×4 k-mesh, bands at 1 k-point): 21 s on 16 vCPUs (AMD EPYC).", "Our DFT code, r²SCAN single point with band energies (7 atoms, 128 k-points, bands at 4 k-points): 6 s on 4 vCPUs (Intel Xeon 6975P-C).", "Our DFT code, r²SCAN DFPT Γ-point phonons, permittivity and Born charges with their ground state (7 atoms, 5×5×5 k-mesh, further k-points of its own for the field's response): 25 s on 16 vCPUs (AMD EPYC).", "pydefect, finite-size charge corrections, 33 runs: 1 to 3 s each on 4 vCPUs (Intel Xeon), summing to 68 s.", "Its runs, timed or not, include those on the perfect crystal, and any on an element, but not those behind its hull of competing phases."]}}